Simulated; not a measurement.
{"formula": "PbAc2I2", "space_group": "R-3m", "property": "refractive index and optical absorption", "method": {"name": "r²SCAN+rVV10 by independent particles, moved to HSE06's gap, without excitons, local fields, phonons or spin–orbit coupling", "program": "dft", "known_error": "In our test on PbTe, whose gap spin–orbit coupling nearly closes, this method falsely made it a solar cell of 28% efficiency."}, "notes": ["Local fields would lower the index and the absorption most for light polarised perpendicular to its layers. In our tests on four layered semiconductors, that index less the one within the layers was 0.2 to 0.6 too high, so a large birefringence may be half the real one, and a small one many times too small or of the wrong sign. If p, d or f levels of Pb and I form a band edge, spin–orbit coupling mixes them, which can shrink the spread between polarisations.", "The onsets share the error of HSE06's gap. In our tests on ten halides of Tl or Pb, HSE06 without spin–orbit coupling missed the measured gap by 0.3 eV on average, either way.", "In our tests on five halides of Tl or Pb, HSE06's gap with the coupling was 0.4 to 1.0 eV narrower than the measured one.", "Coordinates of k are in the reciprocal axes of the conventional cell.", "The remaining notes are on the crystal's structure and ground state.", "The ground state's two gaps alone don't show whether spin–orbit coupling has inverted the bands.", "Without spin–orbit coupling, the gap in r²SCAN+rVV10 of a compound of Pb, Bi or Po can be far wider than the real one, as it is in PbTe and Bi₂Te₃.", "With spin–orbit coupling a gap in r²SCAN+rVV10 is usually too narrow, unless the bands are inverted, so it needn't be nearer the real one than the gap without."], "caution": "Some of these results are doubtful; see the notes after them.", "structure": {"cell": {"a": 4.834, "c": 32.861}, "sites": [["Pb", "3a", 0, 0, 0], ["Ac", "6c", 0, 0, 0.3895], ["I", "6c", 0, 0, 0.2161]], "relaxed_in": "r²SCAN+rVV10", "starting_structure": "a calculated one from the Open Quantum Materials Database"}, "values": {"refractive_index_at_long_wavelengths": 3.23, "electronic_permittivity": 10.5, "refractive_index_at_589_nm": 3.28, "refractive_index_at_589_nm_by_polarisation": {"across c": 2.96, "along c": 3.84}, "birefringence_at_long_wavelengths": 0.662, "birefringence_at_589_nm": 0.889, "abbe_number": null, "onset_of_direct_absorption_at_1_per_μm_eV": 0.87, "onset_above_band_gap_eV": 0.15, "onset_of_direct_absorption_at_10_per_μm_eV": 0.91, "direct_absorption_at_589_nm_per_μm": 21, "efficiency_of_an_ideal_solar_cell_0.5_μm_thick_by_direct_absorption_percent": 21.3}, "ground_state": {"method": "r²SCAN+rVV10", "program": "dft", "energy_above_hull_meV_per_atom": 0, "magnetic_order": "none"}, "notes_on_the_results": {"notes": ["Spin–orbit coupling takes much of HSE06's gap, so this spectrum, which lacks it, may be far from the real one.", "Every transition is moved up by 0.18 eV, which makes the least direct gap 0.87 eV, as in HSE06. The band gap in HSE06 is 0.73 eV, and without phonons nothing is absorbed between the two.", "The transition across r²SCAN+rVV10's least direct gap, at the zone-boundary point k = (0, 0.5, 1), is allowed: its Kane energy 2|p|²/m is 1.25 eV, as a mean over polarisations (1.9 across c and 0.00 along c).", "Some polarisation reaches 1 per μm at 0.87 eV, and at 1.26 eV all of them do, a spread of 0.38 eV. By axis, it is first reached at 0.87 eV across c and 1.26 eV along c.", "Up to 8 eV, the mean ε₂, smoothed by 0.1 eV, has 5 peaks, of which the lowest in energy and the most prominent are 9.6 at 1.0 eV, 5.3 at 2.2 eV, 9.8 at 4.6 eV and 5.9 at 6.0 eV.", "Light of 589 nm lies above the direct gap, so the index there is the real part of a complex one, which we haven't tested and which can change fast with the wavelength. The mean index doesn't rise from 656 nm to 486, where it is 2.63 and 2.51, so it has no Abbe number.", "Sunlight (AM1.5G) offers 59.2 mA/cm² above the band gap of 0.73 eV, of which a film 500 nm thick on a mirror, with no reflection at its front, absorbs 52.1 by direct transitions. With only the radiative loss of a perfect absorber with that gap, a film's efficiency would be 21.3%.", "Spin–orbit coupling, which is left out, narrows the least direct gap by 0.15 eV, and may move the onsets by as much. A solar cell's efficiency could be far from this one.", "Spin–orbit coupling may invert these bands, which would make this spectrum's edge false."]}, "run_times": {"this_property": ["HSE06 single point with band energies (5 atoms, 100 k-points, bands at 4 k-points): 3.8 min on 16 vCPUs (AMD EPYC).", "r²SCAN+rVV10 single point with independent-particle optics, 2 runs (5 atoms, 200 k-points): 32 s (1 k-point for the optics, 34 empty bands) and 3.5 min (61 empty bands, k·p interpolation between the k-points) on 4 vCPUs (AMD EPYC).", "Together these used 77 vCPU-minutes."]}}